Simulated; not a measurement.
{"formula": "NiGeSbO6", "space_group": "P-31c", "property": "magnetocrystalline anisotropy and orbital moments", "method": {"name": "r²SCAN with spin–orbit coupling, by second variation with a local stand-in for r²SCAN's exchange–correlation kernel in the spins' response", "program": "dft", "known_error": "On insulators with first-row d³ or high-spin d⁵ ions in our tests, it missed the measured anisotropy by up to 0.35 meV per magnetic atom."}, "notes": ["These values belong to the calculated collinear order, which may well not be the real one, and another order would have others.", "The finest k-mesh has 864 points, with 206 empty bands and a smearing of 0.1 eV.", "The remaining notes are on the crystal's structure and ground state.", "In our tests on oxides, the gap in r²SCAN with a U missed measured ones by 0.5 eV on average, and was about as often too wide as too narrow.", "r²SCAN+U can choose the wrong magnetic order, or give one to a crystal that really has none."], "caution": "Some of these results are doubtful; see the notes after them.", "structure": {"cell": {"a": 5.058, "c": 8.579}, "sites": [["Ni", "2b", 0, 0, 0], ["Ge", "2c", "1/3", "2/3", 0.25], ["Sb", "2d", "2/3", "1/3", 0.25], ["O", "12i", 0.0138, 0.3562, 0.1301]], "relaxed_in": "r²SCAN+U (U = 2.4 eV on Ni)", "starting_structure": "a calculated one from the Alexandria database"}, "values": {"anisotropy_constant_MJ_per_m3": null}, "ground_state": {"method": "r²SCAN+U", "program": "dft", "energy_above_hull_meV_per_atom": 171, "magnetic_order": "antiferromagnetic"}, "notes_on_the_results": {"notes": ["None of the figures below is given as a value, since r²SCAN loses the gap that the crystal has in its ground state.", "Spin–orbit coupling is added to the collinear state by second variation. In r²SCAN the spin moments within atomic spheres are Ni ±1.82; O ±0.31 and ±0.09 μB. This calculation leaves out the U, so its moments and gap differ from the ground state's. The magnetic atoms are taken to be those of Ni.", "The easiest direction comes out as [120]. Spins along [3 0 −4] cost 0.104 meV per magnetic atom more, and along [1 0 0.26], the hardest, 0.557. The barrier between the first two is K = 0.175 MJ/m³, to within about 0.015 from the k-points and their smearing. The order has less symmetry than the crystal, and this is for the domain whose spins are reversed by the shortest step along [110] and kept by that along a.", "Orbital moments within atomic spheres, in second variation, with the spins along [120] and then along [3 0 −4], and positive where parallel to the atom's spin: Ni 0.102 and 0.097 μB.", "In the calculated order, spins are parallel out to 4.29 Å, and opposed in 2/3 of the Ni–Ni pairs at 5.06 Å and in 2/3 at 6.63 Å. The real crystal's pattern can be another.", "The remaining notes are on the crystal's structure and ground state.", "In its magnetic order, a distortion strains the crystal by up to 2.8% and shifts atoms by up to 0.08 Å, which is averaged out in the structure that is given.", "The ground state's band edges weren't searched for again with spin–orbit coupling, so its gap with that may be too wide."]}, "run_times": {"this_property": ["r²SCAN single point with force-theorem magnetic anisotropy, stopped by an error, 5 runs (36 atoms, spin-polarised): from 94 s (54 k-points) to 9.5 min (108 k-points, 864-point k-mesh for the non-self-consistent bands) on 16 vCPUs (AMD EPYC), summing to 27 min.", "r²SCAN single point with force-theorem magnetic anisotropy, stopped by an error (36 atoms, 108 k-points, 864-point k-mesh for the non-self-consistent bands, spin-polarised): 8.5 min on 32 vCPUs (AMD EPYC).", "r²SCAN single point with force-theorem magnetic anisotropy, 3 runs (36 atoms, spin-polarised): from 1.9 min (54 k-points) to 15 min (108 k-points, 864-point k-mesh for the non-self-consistent bands) on 16 vCPUs (AMD EPYC), summing to 20 min.", "pymatgen, Ewald sums of magnetic dipoles: 2 s on 4 vCPUs (AMD EPYC).", "Together these used 17 vCPU-hours."]}}